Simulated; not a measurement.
{"formula": "Hf5O2N5", "space_group": "C2/m", "property": "electric field gradients and quadrupole couplings", "method": {"name": "r²SCAN", "program": "our DFT code", "known_error": "In our tests on 74 crystals, 83 quadrupole couplings of various elements lay typically 10% from the measured ones, and within 25% four times in five, though small ones can be far off."}, "notes": ["The gradients are for atoms at rest. Vzz is the tensor's principal value of largest size. A coupling is the size of eQVzz/h, for the isotope's tabulated quadrupole moment Q (Stone, IAEA, INDC(NDS)-0833, 2021). A site's number counts its element's sites in the structure's order.", "Spin–orbit coupling is left out, which can move the gradients at and beside Hf. In our tests it moved some heavy elements' by next to nothing, and Bi's in Bi₂Se₃ by over half."], "caution": "Some of these results are doubtful; see the notes after them.", "structure": {"cell": {"a": 10.386, "b": 3.06, "c": 9.094, "beta": 105.5}, "sites": [["Hf", "2a", 0, 0, 0], ["Hf", "4i", 0.1126, 0, 0.4234], ["Hf", "4i", 0.2965, 0, 0.1903], ["O", "4i", 0.045, 0, 0.7872], ["N", "2d", 0, 0.5, 0.5], ["N", "4i", 0.2626, 0, 0.6469], ["N", "4i", 0.3436, 0, 0.9471]], "relaxed_in": "r²SCAN", "starting_structure": "a calculated one from the Materials Project"}, "values": {"sites": {"Hf1": {"Vzz_1e21_V_per_m2": 19.6, "asymmetry": 0.44, "isotope": "177Hf", "quadrupole_coupling_size_MHz": 1595, "highest_NQR_line_MHz": 335}, "Hf2": {"Vzz_1e21_V_per_m2": 19.4, "asymmetry": 0.16, "isotope": "177Hf", "quadrupole_coupling_size_MHz": 1584, "highest_NQR_line_MHz": 339}, "Hf3": {"Vzz_1e21_V_per_m2": -21.2, "asymmetry": 0.43, "isotope": "177Hf", "quadrupole_coupling_size_MHz": 1725, "highest_NQR_line_MHz": 363}, "O": {"Vzz_1e21_V_per_m2": -2.46, "asymmetry": 0.62, "isotope": "17O", "quadrupole_coupling_size_MHz": 1.52, "highest_NQR_line_MHz": 0.429}, "N1": {"Vzz_1e21_V_per_m2": 2.32, "asymmetry": 0.05, "Vzz_axis": "at 87° to its shortest bond (to Hf)", "isotope": "14N", "quadrupole_coupling_size_MHz": 1.15, "highest_NQR_line_MHz": 0.876}, "N2": {"Vzz_1e21_V_per_m2": -1.2, "asymmetry": 0.14, "Vzz_axis": "at 22° to its shortest bond (to Hf)", "isotope": "14N", "quadrupole_coupling_size_MHz": 0.594, "highest_NQR_line_MHz": 0.467}, "N3": {"Vzz_1e21_V_per_m2": -0.53, "asymmetry": 0.31, "Vzz_axis": "at 78° to its shortest bond (to Hf)", "isotope": "14N", "quadrupole_coupling_size_MHz": 0.261, "highest_NQR_line_MHz": 0.216}}}, "ground_state": {"method": "r²SCAN", "program": "our DFT code", "energy_above_hull_meV_per_atom": 60, "magnetic_order": "none"}, "notes_on_the_results": {"notes": ["By Löwdin's projections, N1's p orbital along the axis of Vzz holds 1.38 electrons, and the two across it 1.44 each on average; N2's p orbital along the axis of Vzz holds 1.46 electrons, and the two across it 1.41 each on average; N3's p orbital along the axis of Vzz holds 1.43 electrons, and the two across it 1.42 each on average. These counts move charge from anions to cations, so they compare only between sites with like neighbours, and to about 0.03 electron. In our tests an imbalance of under 0.2 electron followed the gradient poorly.", "At Hf1, Hf2, Hf3 and O, a coarser mesh of k-points may change the gradient by up to a quarter, or by 0.04 × 10²¹ V/m² where it is small.", "The remaining notes are on the crystal's structure and ground state.", "An estimate puts this formula's other structure higher. It rests on a stored DFT result in VASP's r²SCAN, shifted by a fit to the scale of our DFT code's r²SCAN. Only the shift depends on a structure that a learned potential relaxed."]}, "run_times": {"this_property": ["Our DFT code, r²SCAN single point with electric field gradients, 2 runs (12 atoms): 17 s (750 k-points) and 21 s (1,536 k-points) on 16 vCPUs (AMD EPYC).", "Our DFT code, r²SCAN single point (12 atoms, 750 k-points): 20 s on 16 vCPUs (AMD EPYC).", "Together these used 15 vCPU-minutes."]}}